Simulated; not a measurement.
{"formula": "UNiGa", "space_group": "P-62m", "property": "optical response and colour of a metal", "method": {"name": "r²SCAN", "program": "dft", "known_error": "In our tests on 21 metals, its reflectance near 633 nm missed the measured one by 4 percentage points in the median, but by 19 to 28 in copper, TiN and AuAl₂, and in an earlier test by 38 in VN."}, "notes": ["The spectrum is that of independent particles, without local fields or spin–orbit coupling. The free electrons' damping isn't calculated, but taken as 0.1 eV. The transitions between bands are smeared by 0.1 eV, and their lifetimes, which would smooth peaks and dips, are left out.", "A reflectance is a flat surface's at normal incidence, and the colour is that of its mirror reflection in daylight. They and ε are means over polarisations. The film is free-standing and has that mean ε, and the sunlight is AM1.5G. The sphere is far smaller than the wavelength, and a value for a range is a mean over photon energy.", "These are the figures of the magnetic order that is given, and can change much with that order. The plasma energy and colour can be far off if the moments are false. Correlation, which makes the electrons of a narrow f band heavier, is left out, so the real plasma energies are probably lower. Its magnetic order, with its orbitals, has less symmetry than the structure, and so adds to any difference between polarisations. Domains, or warmth, would average that part out. r²SCAN misplaces the f levels of uranium, so the transitions from or to them are unreliable.", "The lowest plasmon is taken as the first energy at which ε₁ rises through zero with an ε₂ under 2, or under 5 if that zero is sharp. The strongest peak of energy loss can lie far higher. Over 8 eV ε₁ often grazes zero, so the plasmon can be many eV wide, and another zero could have counted. Its energy hasn't been tested against measurement.", "The remaining notes are on the crystal's structure and ground state.", "A partly filled 5f shell has several states in r²SCAN, and a calculation can end in one that is up to 0.1 eV per atom above the lowest, with another gap and another ranking of the magnetic orders. In our tests, r²SCAN's volumes for metals with moments on uranium ran from 4% too small to 7% too large.", "DFT can miss strong correlation in the 5f bands of uranium, so the real states at the Fermi level may be quite different.", "r²SCAN can give a metal moments that are too large, or that the real one lacks, and can choose the wrong order."], "caution": "The crystal's structure or ground state is in some doubt; see the notes after the results.", "values": {"unscreened_plasma_energy_of_free_electrons_eV": 1.6, "least_unscreened_plasma_energy_over_polarisations_eV": 1.33, "polarisation_of_plasmon_and_onset": "along c", "lowest_plasmon_eV": 14.97, "interband_onset_eV": null, "reflectance_percent": {"450 nm": 53, "550 nm": 55, "633 nm": 58, "650 nm": 57}, "permittivity_at_633_nm": {"ε1": 2.9, "ε2": 28}, "interband_ε2": {"0.5 eV": 54, "0.75 eV": 43, "1 eV": 42, "1.25 eV": 38, "1.5 eV": 35, "2 eV": 28, "3 eV": 17, "5 eV": 10}, "colour_CIELAB": {"L*": 79, "a*": 2, "b*": 3, "C*": 3}, "sunlight_absorbed_by_an_opaque_piece_percent": 42, "daylight_through_a_10_nm_film_percent": 19, "width_of_hyperbolic_range_eV": 0.0, "absorption_of_a_small_sphere_in_water_um2_per_um3": {"400 to 700 nm": 12, "700 to 1350 nm": 3.5}, "mean_interband_ε2_from_800_to_2500_nm": 41}, "structure": {"cell": {"a": 6.742, "c": 3.962}, "sites": [["U", "3f", 0.4287, 0, 0], ["Ni", "1a", 0, 0, 0], ["Ni", "2d", "1/3", "2/3", 0.5], ["Ga", "3g", 0.7656, 0, 0.5]], "relaxed_in": "r²SCAN", "starting_structure": "a measured one from the Crystallography Open Database"}, "ground_state": {"method": "r²SCAN", "program": "dft", "energy_above_hull_meV_per_atom": 0, "magnetic_order": "antiferromagnetic"}, "notes_on_the_results": {"notes": ["The free electrons' plasma energy is 1.60 eV (1.4 across c and 2.0 along c). The plasmon is given for light polarised along c, where the crystal conducts best. That polarisation's ε₁ first rises through zero at 0.16 eV, but with an ε₂ of 149 that is too damped to count as a plasmon. The lowest zero that is sharp, or has little loss, is the plasmon at 14.97 eV.", "For light polarised along c, the ε₂ of the transitions between bands is already over 1 at 0.3 eV, the lowest energy that is looked at, so no onset is given. A clear window, in which it stays under 1 just above the plasmon, is looked for only where the plasmon lies under 5 eV.", "At 633 nm, depending on the polarisation, it reflects 58% across c and 56% along c, a contrast of 3 points by the unrounded values.", "The absorption of a small sphere of it in water has no strong, clear peak between 0.5 and 5 eV, but rises to 51 μm² per μm³ by 5 eV. The sphere's plasmon needs ε₁ near −3.5 and a small ε₂.", "From 4.05 eV to 4.47 eV, ε₁ is negative for one polarisation and positive for another, and that is the widest of several such stretches. But to count as hyperbolic it has to be larger in size than ε₂ in both, and no such range is 0.05 eV wide. Within that stretch it comes nearest at 4.40 eV, where ε is −3.5 + 14i across c and 0.25 + 12i along c.", "The remaining notes are on the crystal's structure and ground state.", "The ground state's moments on uranium are the spins alone, without the orbital moments that spin–orbit coupling brings. The real moments on uranium, and their order, may be quite different, and in many such metals they vanish.", "In its magnetic order, a distortion strains the crystal by up to 0.4% and shifts atoms by up to 0.03 Å, which is averaged out in the structure that is given.", "Spin–orbit coupling takes the ground state's density of states at the Fermi level from 0.51 to 0.76 per eV per atom. So large a change may come from a sharp peak, and is then unreliable."]}, "run_times": {"this_property": ["r²SCAN single point with independent-particle optics (18 atoms, 512 k-points, 194 empty bands, spin-polarised): 3.1 h on 16 vCPUs (AMD EPYC)."]}}